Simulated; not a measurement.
{"formula": "Cu3TcCl8", "space_group": "C2", "property": "magnetic ground state among collinear orders", "method": {"name": "r²SCAN", "program": "dft", "known_error": "On oxides and halides that come out as metals without a U in our tests, it told rightly whether a magnet has a net moment or is an antiferromagnet in 25 of 44, and gave moments to 32 of 38 that have no magnetic order. Its competing phases and elements may have used any of our builds. Put on one zero, their energies agreed within 0.13 meV per atom in nine of ten, but about one magnetic run in fifty ended in another state."}, "notes": ["The moments are spins alone, and a site's is that within a sphere whose radius is about 0.4 of its atom's shortest bond. That holds only a third to three quarters of a 4d or 5d ion's spin.", "A label such as Cu1 counts that element's sites, in the structure's order.", "r²SCAN binds monovalent Cu in halides too weakly against divalent Cu and the metal, by 0.3 to 0.5 eV for each Cu atom in our tests against measurement. So it makes the real CuCl, CuBr and CuI unstable, and halides with less Cu too stable.", "Without a U, r²SCAN can turn an insulating oxide or halide with moments into a metal.", "r²SCAN can give a metal moments that are too large, or that the real one lacks, and can choose the wrong order."], "caution": "Some of these results are doubtful; see the notes after them.", "structure": {"cell": {"a": 7.155, "b": 9.849, "c": 7.406, "beta": 95.79}, "sites": [["Cu", "2a", 0, 0, 0], ["Cu", "4c", 0.2325, 0.2512, 0.7785], ["Tc", "2b", 0, 0.9905, 0.5], ["Cl", "2a", 0, 0.2291, 0], ["Cl", "2a", 0, 0.7686, 0], ["Cl", "2b", 0, 0.234, 0.5], ["Cl", "2b", 0, 0.7577, 0.5], ["Cl", "4c", 0.2294, 0.9857, 0.2868], ["Cl", "4c", 0.2423, 0.0083, 0.744]], "relaxed_in": "r²SCAN", "starting_structure": "a calculated one from the Alexandria database"}, "values": {"magnetic_order": "antiferromagnetic", "kind_of_order_is_decided_in_this_method": true, "net_moment_μB_per_formula_unit": 0.0, "site_moments_μB": {"Cu1": [0.34, -0.34], "Cu2": [0.27, -0.27], "Tc": [1.77, -1.77], "Cl1": [0.05, -0.05], "Cl3": [0.07, -0.07], "Cl4": [0.09, -0.09], "Cl6": [0.06, -0.06]}, "list_of_orders": [{"order": "the ground state's order (spins opposed in none of the Cu–Tc pairs at 3.68 Å and all of the Cu–Cu pairs at 6.07 Å)", "energy_meV_per_magnetic_atom": -1.0}, {"order": "parallel spins with other moments on Cu", "energy_meV_per_magnetic_atom": -0.5}, {"order": "parallel spins", "energy_meV_per_magnetic_atom": 0}, {"order": "spins opposed in all of the Cu–Tc pairs at 3.68 Å and none of the Cu–Cu pairs at 6.07 Å (0.2 μB on Cu)", "energy_meV_per_magnetic_atom": 34}]}, "ground_state": {"method": "r²SCAN", "program": "dft", "energy_above_hull_meV_per_atom": 29}, "notes_on_the_results": {"notes": ["By their coarse meshes of k-points, the list's energies can be several meV off.", "The crystal's relaxation began in space group C222 with 12 atoms in the primitive cell, and didn't keep that symmetry.", "Spins are parallel out to 3.70 Å, and opposed in all of the Cu1–Cu1 pairs at 6.09 Å and in all of the Tc–Tc pairs at 6.09 Å. That leaves out the Cu atoms with smaller moments. The spins form alternating (010) layers, 4.9 Å apart. The pairs that Cl bridges at over 140° are Cu–Cl–Cu at 4.78 to 5.90 Å (170 to 178°), all parallel.", "This is the lowest state found from 16 collinear starts. The list's distances and energies, per magnetic atom, are from rougher runs with fewer k-points, on the structure relaxed from parallel spins. With the two compared states relaxed and with the full k-points, this state lies 29 meV per magnetic atom below the state that is the list's zero. The list leaves out further states, from +9.8 up. The atoms that count as magnetic here are 1/3 of the Cu and all of the Tc.", "This order ends lower than in the list, after a relaxation that strains the crystal by up to 5.4% and shifts atoms by up to 0.13 Å."]}}